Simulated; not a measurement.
{"formula": "LaCu2Sb2", "space_group": "Cmcm", "property": "Mössbauer parameters", "of": {"nucleus": "121Sb"}, "method": {"name": "r²SCAN", "program": "dft", "known_error": "In our tests its isomer shifts missed 16 measured ones by 0.5 mm/s on average, and its quadrupole couplings missed 83 measured ones of various elements, three of them Sb's, by 10% in the median."}, "notes": ["The parameters are for atoms at rest. Velocities are for the γ ray of 37.13 keV. The coupling is eQVzz, for the ground level's tabulated quadrupole moment Q of −543 mb (Stone, IAEA, INDC(NDS)-0833, 2021). A site's number counts its element's sites in the structure's order.", "The isomer shift is against InSb, from the density at the nucleus by a straight line that is fitted to the measured shifts of 16 sites. In our tests that line put InSb itself at +0.47 mm/s, and not at zero. How well it ranks similar crystals hasn't been tested.", "Spin–orbit coupling is left out, which can move the gradients at and beside Sb. In our tests it moved some heavy elements' by next to nothing, and Bi's in Bi₂Se₃ by over half."], "values": {"sites": {"Sb1": {"isomer_shift_mm_per_s": 1.32, "quadrupole_coupling_mm_per_s": -5.24, "Vzz_1e21_V_per_m2": 11.9, "asymmetry": 0.24, "Vzz_axis": "along b (towards a neighbouring Cu)"}, "Sb2": {"isomer_shift_mm_per_s": -1.04, "quadrupole_coupling_mm_per_s": 17.05, "Vzz_1e21_V_per_m2": -38.9, "asymmetry": 0.01, "Vzz_axis": "along b"}}, "mean_isomer_shift_mm_per_s": 0.14}, "structure": {"cell": {"a": 4.383, "b": 23.453, "c": 4.365}, "sites": [["La", "4c", 0, 0.1392, 0.25], ["Cu", "4c", 0, 0.5268, 0.25], ["Cu", "4c", 0, 0.9739, 0.25], ["Sb", "4c", 0, 0.4089, 0.25], ["Sb", "4c", 0, 0.7501, 0.25]], "relaxed_in": "r²SCAN", "starting_structure": "a calculated one from the Alexandria database"}, "ground_state": {"method": "r²SCAN", "program": "dft", "energy_above_hull_meV_per_atom": 53, "magnetic_order": "none"}, "notes_on_the_results": {"notes": ["By Löwdin's projections, Sb1's valence shell holds 1.57 s and 3.93 p electrons, of which the p orbital along the axis of Vzz holds 1.27 electrons, and the two across it 1.33 each on average; Sb2's valence shell holds 1.66 s and 3.40 p electrons, of which the p orbital along the axis of Vzz holds 1.39 electrons, and the two across it 1.01 each on average. These counts move charge from anions to cations, so they compare only between sites with like neighbours, and to about 0.03 electron. In our tests such counts followed large changes of a gradient, but not always those of about 10%. In a few test crystals an s electron was worth about −19 mm/s of shift, and a p electron +1."]}, "run_times": {"this_property": ["r²SCAN single point with electric field gradients, 2 runs (10 atoms): 18 s (810 k-points) and 28 s (1,760 k-points) on 16 vCPUs (AMD EPYC).", "r²SCAN single point (10 atoms, 495 k-points): 18 s on 16 vCPUs (AMD EPYC).", "Together these used 17 vCPU-minutes."]}}